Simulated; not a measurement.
{"formula": "Mg4Ga2N", "space_group": "I4_1/amd", "property": "electric field gradients and quadrupole couplings", "method": {"name": "r²SCAN", "program": "dft", "known_error": "In our tests on 74 crystals, 83 quadrupole couplings of various elements lay typically 10% from the measured ones, and within 25% four times in five, though small ones can be far off."}, "caution": "Some of these results are doubtful; see the notes after them.", "values": {"sites": null}, "structure": {"origin_choice": 2, "cell": {"a": 4.225, "c": 25.279}, "sites": [["Mg", "8e", 0, 0.25, 0.1222], ["Mg", "8e", 0, 0.25, 0.7916], ["Ga", "8e", 0, 0.25, 0.2839], ["N", "4a", 0, 0.75, 0.125]], "relaxed_in": "r²SCAN", "starting_structure": "a calculated one, made by putting other elements into a structure from the Materials Project or the Crystallography Open Database and relaxing it with the learned potential PET-OMat"}, "ground_state": {"method": "r²SCAN", "program": "dft", "energy_above_hull_meV_per_atom": 0, "magnetic_order": "none"}, "notes_on_the_results": {"notes": ["The gradients are for atoms at rest. Vzz is the tensor's principal value of largest size, in 10²¹ V/m², and η its asymmetry. C_Q is the size of eQVzz/h, for ⁶⁹Ga, which has spin 3/2 and Q = +171 mb (Stone, IAEA, INDC(NDS)-0833, 2021). A site's number counts its element's sites in the structure's order. None is given as a value, since a gradient at Ga didn't settle.", "The gradient at Ga didn't settle, since its Vzz of about +0.48 changes by 0.20 on a coarser mesh of k-points.", "Vzz at other sites: Mg1 −4.30, Mg2 −2.01, N −0.16.", "At another element's site that isn't called unsure, a coarser mesh of k-points may change the gradient by up to a quarter, or by 0.04 × 10²¹ V/m² where it is small."]}, "run_times": {"this_property": ["r²SCAN single point with electric field gradients (14 atoms, 1,125 k-points): 9 s on 16 vCPUs (AMD EPYC).", "r²SCAN single point with electric field gradients (14 atoms, 400 k-points): 14 s on 4 vCPUs (AMD EPYC).", "Together these used 3.3 vCPU-minutes."]}}